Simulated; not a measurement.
{"material": "amorphous SiO₂/largely crystalline HfO₂ with an oxide layer of 75% P and 25% Al", "family": "dipole layers between amorphous silica and largely crystalline hafnia", "design": {"dopant": "P", "codopant": "Al", "share": 25}, "added_cations_1e14_per_cm2": {"Al": 1.81, "P": 5.44}, "method": "Learned potentials made this structure. NEP89 quenched the two films, and PET-MAD relaxed them, and then, with every mass set to 25 u, melted the middle of the stack at 5000 K, held it at 3200 K for 4.5 ps, cooled it to 1400 K in 9 ps and then to 100 K, and relaxed it. r²SCAN at 500 eV (PAW, Γ point, dipole correction) then relaxed it for up to 12 steps, towards 0.12 eV/Å. Atoms tagged 0 stayed where the potentials put them, and those tagged 2 moved as one body. The undoped stacks' and crystalline oxides' values were calculated beforehand in the DFT code, with the same PAW files. A threshold shift is the vacuum step of a blank, which is the same stack with a layer of HfO₂, less this stack's. In trials with P alone, no chain of bonds joined the silica to the hafnia in 3 of 16 cells. The shift of such a cell is that of two separate faces with the oxide between them, and not of a bonded gate stack.", "check_against_measurements": "This method missed its check: for six elements, differences between mean shifts were 0.32 V off, where 0.25 was allowed and predicting no change gives 0.44. That supports a large change's direction, and not its size. The other quantities are unchecked. Measured with Al alone, in other stacks: +40 mV for each 10¹⁴/cm² (Suarez-Segovia et al., IEEE Electron Device Letters), and +0.12 V for 0.56 nm of its oxide (Zheng et al., IEEE Transactions on Electron Devices, 2022). No measured shift was compared for P.", "limits": "There is no silicon channel, gate metal or fixed charge, and the layer was put at the interface by hand. The potentials have no explicit long-range electrostatics. PET-MAD's energies favour large dipoles more than r²SCAN's do, so it probably exaggerates differences between layers. The slab's free faces can set its gap. The melt's height is fixed by an assumed volume for each oxide, which the added thickness mostly repeats.", "note": "This is one small glass. Its step scatters from glass to glass by 0.6 to 1.2 V, depending on the layer, so only the mean of many is a prediction. A state's shares are as the DFT code divides it among the atoms, and another division would give other shares.", "zero_of_the_shifts": "The blank only adds HfO₂ to HfO₂, which should shift nothing, yet its vacuum step lies 0.26 ± 0.05 V from that of the stack with no layer, for an unknown cause. So the zero of these shifts is unsure by about that much, and those from the blank were mostly more negative than the measured ones.", "threshold_shift_of_all_cells_V": {"mean": -0.291, "standard_error": 0.093, "cells": 126, "mean_from_the_stack_with_no_layer": -0.027}, "r2SCAN": {"vacuum_step_hafnia_less_silica_eV": -0.317, "slab_gap_eV": 3.827, "highest_filled_state_shares": {"Si": 0.0, "O": 0.95, "Hf": 0.05, "Al": 0.0, "P": 0.0}, "lowest_empty_state_shares": {"Si": 0.0, "O": 0.39, "Hf": 0.6, "Al": 0.0, "P": 0.01}, "threshold_shift_V": -1.549, "largest_force_left_eV_per_angstrom": 0.114, "dopants": {"Al": {"effective_coordination_number": 4.24, "oxygen_bond_angstrom": 1.782, "share_of_its_oxygens_on_Si": 0.22, "share_of_its_oxygens_on_Hf": 0.56}, "P": {"effective_coordination_number": 3.94, "oxygen_bond_angstrom": 1.537, "share_of_its_oxygens_on_Si": 0.09, "share_of_its_oxygens_on_Hf": 0.78}}, "Si_O_Si_bridges": 46, "oxygens_on_one_Si": 4, "O_O_bonds": 0}, "structure_from_the_learned_potentials": {"cell_angstrom": [10.5, 10.5, 30.0], "elements": "Si O O O O Si O Si O O O O O O O O Si O O O O Si Si O Si Si Si Si O O O O O O O O O Si O O O Si Si O O O Si O Si Si Si Si O O Si O O O O O O O Si Si O O Si Si O Si O O O O O O O Hf O O O O O O Hf Hf Hf Hf Hf Hf Hf O O Hf Hf Hf Hf Hf Hf Hf Hf Hf Hf O O O O O Hf O O O Hf O O Hf O O O O O O O O O O O O O Hf O O Hf O O O O O Hf O O O O O O O O O Al P Al O P O O P O O P O P O O O P O O O O O", "tags": "00000110011001011111111110001000100000011011111001110100100101001111111022111212111212111222212111111221221221112122111222122212221122221112211211111111111111111111111111", "positions_angstrom": [[9.438, 1.567, 7.369], [3.667, 6.087, 7.528], [10.252, 8.343, 5.748], [7.912, 2.169, 7.522], [0.241, 3.894, 8.65], [1.144, 7.859, 11.778], [5.165, 2.145, 13.157], [0.986, 3.529, 7.277], [6.335, 0.138, 7.283], [7.034, 6.425, 11.469], [6.131, 9.267, 10.473], [3.45, 8.221, 9.052], [4.907, 9.695, 5.392], [0.884, 1.9, 11.125], [9.073, 8.654, 8.248], [0.961, 3.809, 13.014], [0.297, 5.118, 12.353], [6.915, 1.13, 11.526], [0.503, 5.014, 10.766], [4.306, 10.124, 13.259], [2.598, 8.53, 11.857], [5.972, 7.606, 10.939], [6.724, 2.279, 12.692], [1.108, 6.493, 12.656], [9.896, 4.819, 9.63], [6.342, 1.71, 7.638], [2.511, 9.424, 8.462], [1.383, 8.343, 5.952], [0.095, 8.848, 12.531], [2.467, 2.821, 7.399], [5.47, 8.047, 7.332], [5.261, 2.635, 6.822], [6.907, 3.843, 12.244], [9.355, 0.16, 6.588], [1.267, 4.969, 6.602], [10.402, 2.577, 6.513], [9.43, 6.233, 8.988], [3.481, 10.419, 5.803], [10.253, 1.352, 8.763], [1.676, 10.314, 9.566], [5.405, 6.788, 9.63], [2.72, 5.62, 6.282], [4.063, 1.1, 12.613], [8.494, 4.33, 10.293], [5.953, 1.468, 9.209], [5.01, 7.738, 12.261], [1.101, 2.202, 12.727], [7.583, 8.795, 6.003], [6.082, 9.27, 6.468], [5.858, 0.448, 10.49], [3.829, 8.633, 12.899], [9.653, 7.741, 9.462], [2.229, 6.995, 5.518], [9.667, 0.044, 10.863], [9.071, 9.065, 6.659], [2.196, 9.582, 5.233], [0.076, 1.468, 13.711], [1.453, 8.596, 7.558], [3.56, 4.339, 5.615], [8.71, 8.175, 10.721], [3.37, 10.364, 7.444], [0.64, 7.808, 10.199], [4.518, 7.212, 8.341], [3.714, 2.834, 6.302], [7.75, 1.913, 13.833], [9.182, 5.281, 12.619], [9.254, 9.284, 11.756], [7.851, 5.011, 11.66], [2.616, 1.681, 12.991], [0.426, 0.756, 10.084], [4.338, 0.766, 11.029], [3.457, 1.497, 5.372], [0.309, 9.776, 22.74], [3.814, 2.002, 22.949], [2.781, 10.287, 15.677], [5.615, 9.763, 18.881], [6.215, 0.192, 16.73], [7.312, 0.529, 24.329], [4.755, 5.75, 20.213], [7.308, 9.775, 22.742], [1.95, 2.087, 18.885], [8.023, 0.465, 20.024], [2.106, 3.088, 21.128], [5.56, 6.936, 24.76], [6.561, 5.462, 20.785], [3.812, 0.528, 24.328], [9.672, 10.343, 18.478], [7.394, 8.983, 20.339], [2.165, 1.385, 16.96], [2.06, 8.367, 23.225], [9.061, 3.12, 23.245], [9.059, 4.494, 24.714], [2.062, 1.679, 24.764], [7.272, 5.035, 17.352], [5.561, 8.366, 23.225], [0.696, 7.166, 17.637], [3.714, 2.569, 20.044], [7.364, 2.324, 20.247], [6.407, 8.584, 17.1], [3.79, 6.235, 18.555], [3.831, 9.272, 20.519], [7.31, 5.786, 24.339], [3.81, 5.786, 24.339], [9.224, 7.651, 14.568], [9.06, 6.935, 24.76], [5.559, 9.74, 24.692], [0.252, 0.318, 20.221], [2.058, 4.494, 24.714], [5.562, 3.118, 23.246], [9.032, 7.067, 17.09], [4.476, 8.55, 16.431], [5.638, 3.049, 21.067], [0.31, 5.785, 24.338], [8.099, 5.525, 15.434], [3.809, 4.526, 22.76], [0.312, 0.529, 24.328], [0.195, 8.602, 18.971], [3.85, 0.712, 20.415], [1.798, 5.948, 18.604], [0.31, 4.527, 22.758], [5.56, 4.494, 24.713], [7.311, 4.528, 22.759], [2.005, 8.618, 21.126], [0.311, 2.004, 22.949], [9.064, 9.739, 24.693], [2.059, 6.935, 24.758], [0.53, 0.231, 17.161], [3.811, 7.25, 22.943], [0.31, 7.249, 22.941], [9.061, 8.365, 23.225], [7.243, 4.255, 19.299], [9.131, 2.949, 21.051], [2.063, 3.118, 23.245], [9.062, 1.678, 24.767], [7.31, 7.249, 22.942], [7.313, 2.004, 22.95], [7.448, 6.962, 20.047], [8.022, 9.125, 18.258], [0.449, 2.254, 20.361], [5.564, 1.678, 24.767], [2.062, 9.741, 24.693], [5.579, 8.53, 21.149], [9.193, 8.612, 21.137], [3.806, 9.774, 22.74], [8.108, 9.273, 12.967], [7.017, 8.541, 15.145], [6.117, 6.629, 17.633], [3.492, 2.88, 16.144], [0.361, 9.147, 20.858], [9.267, 6.468, 15.672], [9.127, 1.356, 14.642], [9.242, 4.27, 17.494], [4.272, 3.957, 16.854], [0.752, 2.934, 16.671], [3.991, 0.853, 17.819], [3.14, 8.818, 15.754], [6.058, 1.795, 18.709], [8.99, 10.11, 15.135], [8.312, 8.939, 14.475], [0.212, 6.048, 15.73], [9.828, 2.902, 17.186], [4.09, 3.846, 18.424], [5.82, 3.884, 16.615], [2.02, 8.058, 16.488], [5.472, 0.575, 17.994], [3.825, 5.395, 16.604], [3.568, 8.097, 18.948], [9.698, 2.117, 18.572], [3.239, 8.119, 14.352], [8.933, 2.112, 16.232]]}, "structure_after_r2SCAN": {"cell_angstrom": [10.5, 10.5, 30.0], "elements": "Si O O O O Si O Si O O O O O O O O Si O O O O Si Si O Si Si Si Si O O O O O O O O O Si O O O Si Si O O O Si O Si Si Si Si O O Si O O O O O O O Si Si O O Si Si O Si O O O O O O O Hf O O O O O O Hf Hf Hf Hf Hf Hf Hf O O Hf Hf Hf Hf Hf Hf Hf Hf Hf Hf O O O O O Hf O O O Hf O O Hf O O O O O O O O O O O O O Hf O O Hf O O O O O Hf O O O O O O O O O Al P Al O P O O P O O P O P O O O P O O O O O", "tags": "00000110011001011111111110001000100000011011111001110100100101001111111022111212111212111222212111111221221221112122111222122212221122221112211211111111111111111111111111", "positions_angstrom": [[9.438, 1.567, 7.369], [3.667, 6.087, 7.528], [10.252, 8.343, 5.748], [7.912, 2.169, 7.522], [0.241, 3.894, 8.65], [1.177, 7.84, 11.773], [5.29, 2.06, 13.213], [0.986, 3.529, 7.277], [6.335, 0.138, 7.283], [7.059, 6.402, 11.442], [6.166, 9.252, 10.46], [3.45, 8.221, 9.052], [4.907, 9.695, 5.392], [0.93, 1.884, 11.134], [9.073, 8.654, 8.248], [0.98, 3.802, 13.002], [0.31, 5.106, 12.344], [6.99, 1.101, 11.512], [0.509, 5.006, 10.758], [4.312, 10.101, 13.262], [2.642, 8.477, 11.873], [5.998, 7.592, 10.931], [6.826, 2.238, 12.7], [1.115, 6.479, 12.651], [9.898, 4.818, 9.628], [6.342, 1.71, 7.638], [2.511, 9.424, 8.462], [1.383, 8.343, 5.952], [0.156, 8.86, 12.513], [2.467, 2.821, 7.399], [5.47, 8.047, 7.332], [5.261, 2.635, 6.822], [6.94, 3.806, 12.243], [9.355, 0.16, 6.588], [1.267, 4.969, 6.602], [10.402, 2.577, 6.513], [9.43, 6.233, 8.988], [3.481, 10.419, 5.803], [10.253, 1.352, 8.763], [1.682, 10.312, 9.564], [5.408, 6.783, 9.623], [2.72, 5.62, 6.282], [4.142, 1.088, 12.635], [8.504, 4.311, 10.286], [5.971, 1.463, 9.21], [5.059, 7.727, 12.259], [1.185, 2.201, 12.728], [7.583, 8.795, 6.003], [6.082, 9.27, 6.468], [5.909, 0.435, 10.49], [3.87, 8.599, 12.916], [9.665, 7.74, 9.465], [2.229, 6.995, 5.518], [9.684, 0.051, 10.867], [9.071, 9.065, 6.659], [2.196, 9.582, 5.233], [0.221, 1.434, 13.744], [1.453, 8.596, 7.558], [3.56, 4.339, 5.615], [8.736, 8.182, 10.734], [3.37, 10.364, 7.444], [0.658, 7.794, 10.194], [4.518, 7.212, 8.341], [3.714, 2.834, 6.302], [7.917, 1.896, 13.786], [9.196, 5.267, 12.603], [9.298, 9.287, 11.768], [7.865, 4.987, 11.654], [2.722, 1.75, 12.971], [0.438, 0.762, 10.087], [4.406, 0.768, 11.052], [3.457, 1.497, 5.372], [0.605, 9.646, 22.768], [4.109, 1.872, 22.976], [2.98, 10.266, 15.709], [5.812, 9.752, 18.927], [6.407, 0.178, 16.773], [7.608, 0.4, 24.356], [5.042, 5.664, 20.23], [7.603, 9.646, 22.769], [2.178, 2.089, 18.878], [8.267, 0.412, 20.056], [2.404, 2.976, 21.152], [5.855, 6.806, 24.787], [6.837, 5.406, 20.824], [4.107, 0.398, 24.355], [9.901, 10.301, 18.518], [7.676, 8.913, 20.4], [2.365, 1.387, 16.971], [2.356, 8.237, 23.252], [9.356, 2.99, 23.272], [9.354, 4.364, 24.741], [2.357, 1.55, 24.792], [7.49, 5.016, 17.384], [5.856, 8.236, 23.252], [0.913, 7.112, 17.679], [3.999, 2.484, 20.022], [7.644, 2.275, 20.272], [6.583, 8.564, 17.167], [4.05, 6.174, 18.582], [4.107, 9.206, 20.566], [7.605, 5.656, 24.366], [4.105, 5.657, 24.366], [9.402, 7.673, 14.614], [9.355, 6.805, 24.787], [5.854, 9.611, 24.719], [0.499, 0.29, 20.262], [2.354, 4.364, 24.741], [5.857, 2.988, 23.273], [9.223, 7.038, 17.133], [4.675, 8.519, 16.425], [5.908, 2.953, 21.097], [0.605, 5.656, 24.365], [8.31, 5.523, 15.452], [4.104, 4.396, 22.787], [0.607, 0.4, 24.355], [0.445, 8.583, 18.988], [4.04, 0.638, 20.45], [2.034, 5.927, 18.642], [0.605, 4.398, 22.785], [5.856, 4.365, 24.74], [7.606, 4.398, 22.786], [2.275, 8.543, 21.143], [0.606, 1.875, 22.976], [9.359, 9.609, 24.72], [2.355, 6.806, 24.785], [0.716, 0.245, 17.179], [4.106, 7.12, 22.97], [0.605, 7.119, 22.968], [9.356, 8.235, 23.252], [7.489, 4.21, 19.308], [9.402, 2.885, 21.085], [2.358, 2.989, 23.272], [9.357, 1.548, 24.794], [7.606, 7.119, 22.969], [7.608, 1.874, 22.978], [7.712, 6.894, 20.048], [8.237, 9.096, 18.285], [0.723, 2.226, 20.375], [5.859, 1.549, 24.794], [2.357, 9.611, 24.72], [5.864, 8.451, 21.179], [9.481, 8.536, 21.159], [4.101, 9.645, 22.767], [8.199, 9.258, 13.017], [7.188, 8.521, 15.215], [6.319, 6.593, 17.663], [3.704, 2.87, 16.142], [0.641, 9.112, 20.891], [9.467, 6.47, 15.706], [9.266, 1.363, 14.666], [9.485, 4.276, 17.511], [4.49, 3.944, 16.849], [0.946, 2.915, 16.671], [4.197, 0.873, 17.872], [3.324, 8.794, 15.79], [6.262, 1.769, 18.77], [9.128, 10.126, 15.157], [8.462, 8.936, 14.52], [0.415, 6.068, 15.73], [10.029, 2.891, 17.202], [4.323, 3.819, 18.417], [6.043, 3.875, 16.616], [2.23, 8.055, 16.576], [5.675, 0.559, 18.04], [4.034, 5.379, 16.608], [3.886, 8.024, 18.991], [9.896, 2.11, 18.592], [3.347, 8.081, 14.386], [9.101, 2.15, 16.239]]}, "run_times": ["melt and quench of 2 cells with the learned potential PET-MAD, 64 runs (170 atoms): 2,314 to 6,516 s each on 4 vCPUs (AMD EPYC, Intel Xeon).", "r²SCAN relaxation, 128 runs (170 atoms): 113 to 1,440 s each on 16 vCPUs (AMD EPYC, Intel Xeon).", "HSE06 single point, 3 runs (170 atoms): 576 to 967 s each on 16 vCPUs (AMD EPYC, Intel Xeon)."]}